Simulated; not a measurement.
{"property": "adsorption energy", "adsorbate": "F", "adsorbate_name": "fluorine atom", "adsorbate_formula": "F", "surface": "TiN(111), with a full layer of O in the places of the next N, and H on one O in three", "series": ["Adsorption of single atoms on TiN(111), with a full layer of O in the places of the next N, and H on one O in three, changing the element", "Adsorption of the radicals CH3, NH2, OH and F on TiN(111), with a full layer of O in the places of the next N, and H on one O in three, changing the element", "Adsorption of F on the metals, nitrides and oxides that meet in selective deposition, changing the surface", "Adsorption of F on TiN(111), changing how the surface is ended"], "definition": "The energy of the slab with one adsorbate, less those of the relaxed clean slab and the free adsorbate, so that a negative one means binding. It has no zero-point, thermal or spin–orbit term.", "method": "Plane-wave PAW DFT, with a dipole correction and Gaussian smearing of 0.2 eV, extrapolated to none. r²SCAN+rVV10 relaxed the slabs at a cutoff of 570 eV with a shifted 2×2 mesh, and their energies are single points with a shifted 3×3 mesh. rev-vdW-DF2, vdW-DF2 and RPBE each relaxed the lowest structure and its references again, with no search of its own (so a looser form may be lower in it) and with the slab scaled to its own lattice, at 510 eV (570 for vdW-DF2). The free adsorbate is in a box, at Γ with 0.01 eV of smearing. The DFT code's cutoffs are the middle of a smooth edge, and its single points have its search for lower electronic states. The slab's runs have no spin, and that with the adsorbate was tested for a magnetic state.", "slab": "The slab was cut from the bulk crystal, with 7 atomic layers, of which 4 are Ti. The lowest 3 are held at the bulk's places. A held layer of O covers its back. Its cell has 48 Ti, 36 N, 24 O and 4 H, and one adsorbate on one side, which is 1.08 per nm².", "search": "The learned potential PET-MAD with D3 and another learned potential proposed poses from 128 starts and 8 further moves. DFT took a few steps in 6 trials, and went on to relax 3. The search didn't look for reactions with the surface or for sites beneath it, which may lie lower. Starts were put in contact, so a barrier may lie between the gas and a structure here.", "known_errors": "This sort of face wasn't checked against measurements. On others r²SCAN+rVV10 mostly bound small adsorbates too strongly, with mean errors of 23% for atoms, radicals and CO on bare metals, 31% for other molecules there and 41% on bare conducting compounds. Against the RPA on its own structures, on Cu, Ru, Mo and TiN, r²SCAN+rVV10 bound molecules more strongly by 0.42 eV on average (44%, in 38 cases), and atoms and radicals by 0.45 eV (12%, in 17). rev-vdW-DF2 did so by 21% and 13%. In 70 random cases, two searches that were at least as thorough as this one differed by over 0.05 eV in five (by up to 1.2 eV, or about 50%), and in a sixth only one of them found a minimum with the molecule whole. So a lower structure is missed in a few per cent or more. In 25 cases, 1.3 to 2 times the area moved the energy by 0.02 eV on average (1%), and 0.19 at most. On ten metallic faces two more held layers moved CO's and O's energies by 0.06 eV on average (2%), and by 0.13 at most.", "notes": ["The full, ordered layer is an idealised ending."], "adsorption_energy_eV": {"r²SCAN+rVV10": -4.32, "rev-vdW-DF2": -4.41, "vdW-DF2": -4.97, "RPBE": -4.39}, "the_same_from_half_of_F2_eV": {"r²SCAN+rVV10": -3.46, "rev-vdW-DF2": -3.23, "vdW-DF2": -4.06, "RPBE": -3.4}, "in_r²SCAN+rVV10": {"geometry": {"about": "A bond here is a distance within 0.4 Å of the sum of two covalent radii, or 0.3 Å with H.", "binding": "It is bonded to 1 Ti of the surface. Within the slab 3 Ti–N bonds opened.", "bonds_to_the_surface": {"adsorbate F to surface Ti (which had 3 N and 3 O among its neighbours)": {"ang": [1.77], "bond_index_ICOBI": [0.87]}}, "height_of_its_lowest_F_over_the_outermost_O_ang": 2.41, "largest_move_in_the_slab_but_for_H_ang": {"Ti": 1.72}, "shortest_distance_to_its_periodic_images_ang": 10.35}, "parts_of_the_energy_eV": {"straining_the_slab": 2.63, "joining_the_two_in_those_shapes": -6.95}, "rVV10's_term_within_the_whole_eV": 0.05, "bader_charges_e": {"net_on_the_adsorbate's_atoms": -0.65, "at_its_closest_bonds_before_and_after": {"surface Ti (which had 3 N and 3 O among its neighbours)": [1.99, 2.25]}}, "work_function_clean_and_covered_eV": [3.53, 3.78], "d_band_centre_of_the_clean_site_from_the_fermi_level_eV": {"Ti": 0.76}, "moments_muB": {"free_adsorbate": 1.0, "clean_slab": 0.0, "slab_with_the_adsorbate": 0.0, "of_which_on_the_adsorbate_by_hirshfeld": 0.0}, "vibrations": {"about": "Harmonic and unscaled. The slab is fixed but for atoms bonded to the adsorbate (unless 6.5 or more times as heavy as their partner), so some modes are partly the slab's. The zero-point change is with all of it fixed. The adsorbed list has only modes with over 12% of their kinetic energy on the adsorbate. Modes against the surface are rough, and those under 100 cm⁻¹ aren't listed.", "adsorbed_per_cm": [724], "change_of_zero_point_energy_on_adsorption_eV": 0.05}, "other_relaxed_structures": [{"binding": "It is bonded to 3 Ti of the surface, in a hollow with no atom of the next layer beneath it. Within the slab 3 Ti–N and 2 Ti–O bonds opened.", "closest_bonds": ["adsorbate F to surface Ti (which had 3 N and 3 O among its neighbours), 1.93 Å", "adsorbate F to surface Ti (which had 3 N and 3 O among its neighbours), 2.22 Å"], "energy_from_the_same_zero_eV": -3.85}, {"binding": "It has become HF (with H from the slab, with no bond to the surface). Within the slab 1 O–H bond opened.", "energy_from_the_same_zero_eV": -4.31}], "structure": {"about": "In Å, from the slab's nearest atom, with z along the outward normal.", "cell_ang": [[10.347, 0.0, 0.0], [-5.174, 8.961, 0.0], [0.0, 0.0, 27.0]], "adsorbate": ["F 0.01 0.00 1.78"], "nearest_atoms_of_the_slab": ["Ti 0.00 0.00 0.00", "O -0.84 1.48 -0.56", "O -0.84 -1.48 -0.56", "O 1.93 0.00 -0.40", "H 2.54 -0.01 0.34", "H -3.49 -0.01 0.37", "O -3.41 0.00 -0.59", "O 1.78 2.97 -0.70", "O 1.78 -2.98 -0.70", "Ti 0.11 2.90 -1.77", "N 0.94 1.50 -2.92", "N -1.73 0.00 -2.94", "N 0.94 -1.51 -2.92"]}}, "as_the_other_functionals_relaxed_it": {"rev-vdW-DF2": {"lattice_longer_by_percent": 0.1, "bond_from_its_F_to_Ti_ang": 1.79}, "vdW-DF2": {"lattice_longer_by_percent": 2.5, "bond_from_its_F_to_Ti_ang": 1.82}, "RPBE": {"lattice_longer_by_percent": 1.2, "bond_from_its_F_to_Ti_ang": 1.8}}, "orbital_levels_from_the_vacuum_eV": {"about": "An empty level within 1.2 eV of the vacuum is left out.", "r²SCAN+rVV10": {"free_adsorbate": {"highest_filled": -10.74, "lowest_empty": -8.07}}}, "runs_below": "They are those on the slab with its adsorbate, and any that ran out of memory. The references' had like inputs, and are left out with their warnings. The first steps were stopped after six on purpose, which the DFT code can call a failure.", "run_times": ["relaxations with a learned potential, and not DFT (113 atoms): 14 s on one shared H100.", "search for poses with the learned potential PET-MAD-S 1.6.0 and D3 (113 atoms): 779 s on 16 vCPUs (AMD EPYC).", "r²SCAN+rVV10 first steps from several poses in the DFT code, 2 runs (113 atoms): 352 to 672 s each on 8 vCPUs (AMD EPYC).", "r²SCAN+rVV10 relaxation (113 atoms): 191 s on 8 vCPUs (Intel Xeon).", "r²SCAN+rVV10 forces at displaced structures, for vibrations, in the DFT code (113 atoms): 728 s on 8 vCPUs (AMD EPYC).", "r²SCAN+rVV10 single point (113 atoms): 961 s on 16 vCPUs (AMD EPYC).", "r²SCAN+rVV10 single point, 2 runs (113 atoms): 321 to 601 s each on 8 vCPUs (AMD EPYC, Intel Xeon).", "rev-vdW-DF2 relaxation (113 atoms): 150 s on 8 vCPUs (AMD EPYC).", "rev-vdW-DF2 single point (113 atoms): 87 s on 8 vCPUs (AMD EPYC).", "vdW-DF2 relaxation (113 atoms): 264 s on 8 vCPUs (AMD EPYC).", "vdW-DF2 single point (113 atoms): 145 s on 8 vCPUs (AMD EPYC).", "RPBE relaxation (113 atoms): 117 s on 8 vCPUs (AMD EPYC).", "RPBE single point (113 atoms): 115 s on 8 vCPUs (AMD EPYC)."]}